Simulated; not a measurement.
{"formula": "B6O", "space_group": "R-3m", "property": "the elastic constants, and the bulk, shear and Young's moduli, in a hybrid", "method": {"name": "small strains in a hybrid, starting from the crystal as relaxed in B3LYP", "program": "dft", "run_in": "B3LYP", "as_run": ["The DFT code strained the relaxed crystal in B3LYP. Its stresses are corrected for a coarse k-mesh by runs of r²SCAN."], "in_general": "The crystal is strained slightly along each independent direction, in the hybrid that relaxed it and its own magnetic order. Each cell's atoms are relaxed on a coarse k-mesh, and r²SCAN's change of stress on a fine one corrects for that, except in a magnetic or correlated insulator, or where a strain nearly closes r²SCAN's gap. The moduli are Hill's means at 0 K. The DFT code relaxes the crystal and each strained cell's atoms, and gives the stresses. Our own scripts combine them and fit the constants."}, "notes": ["The DFT code strained the relaxed crystal in B3LYP. Its stresses are corrected for a coarse k-mesh by runs of r²SCAN."], "structure": {"cell": {"a": 5.377, "c": 12.309}, "sites": [["B", "18h", 0.1102, 0.8898, 0.3874], ["B", "18h", 0.1585, 0.8415, 0.1406], ["O", "6c", 0, 0, 0.1232]], "relaxed_in": "B3LYP", "starting_structure": "a measured one from the Crystallography Open Database"}, "values": {"bulk_modulus_in_GPa": 234, "shear_modulus_in_GPa": 224, "Young's_modulus_in_GPa": 510}, "notes_on_the_results": {"notes": ["Elastic constants in GPa (atoms relaxed under strains of about 1%, x along a and y in the plane of a and b): C₁₁ = 620, C₁₂ = 119, C₁₃ = 45.2, C₃₃ = 478, C₄₄ = 193, C₁₄ = 22.2.", "A polycrystal, by Hill's mean: bulk modulus 234 GPa, shear modulus 224 GPa, Young's modulus 510 GPa, Poisson's ratio 0.14.", "Held at the hybrid's lattice and not its own, and with its atoms relaxed, r²SCAN gives a bulk modulus of 234 GPa and a shear modulus of 219 GPa."]}, "run_times": {"this_calculation": ["r²SCAN relaxation in a fixed cell for the elastic constants (14 atoms, 6×6×6 k-mesh, 4 steps): 9 s on 4 vCPUs (AMD EPYC).", "r²SCAN relaxation in a fixed cell for the elastic constants, 4 runs (14 atoms, 6×6×6 k-mesh): from 5 s to 13 s (both of those: 4 steps) on 16 vCPUs, summing to 34 s.", "B3LYP relaxation in a fixed cell for the elastic constants, 4 runs (14 atoms, 4×4×4 k-mesh, 3 steps): 7 to 16 s each on 16 vCPUs, summing to 39 s.", "r²SCAN single point for the elastic constants, 8 runs (14 atoms): from 4 s (4×4×4 k-mesh) to 6 s (6×6×6 k-mesh) on 4 vCPUs (AMD EPYC), summing to 38 s.", "Together these used 23 vCPU-minutes."]}}